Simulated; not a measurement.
{"formula": "Rh3B2", "space_group": "Fdd2", "property": "plasma frequency and Fermi velocity", "method": {"name": "r²SCAN", "program": "The DFT code and BoltzTraP2 26.3.1", "known_error": "In our tests on 28 metals, its plasma frequencies missed the measured ones by 13% in the median and were mostly too high, most of all in the magnets Fe and FeSn, at 1.7 and 2.6 times the measured."}, "notes": ["BoltzTraP2 interpolated the bands from 350 irreducible k-points. The sums over the Fermi surface are at 300 K, without spin–orbit coupling. The plasma frequency is Drude's, unscreened. All electrons are taken to have one mean free path λ, which isn't calculated. Correlations that make electrons heavier are left out."], "structure": {"cell": {"a": 10.187, "b": 12.131, "c": 3.744}, "sites": [["Rh", "8a", 0, 0, 0], ["Rh", "16b", 0.0077, 0.1682, 0.4996], ["B", "16b", 0.0891, 0.3278, 0.5094]], "relaxed_in": "r²SCAN", "starting_structure": "a calculated one from the Alexandria database"}, "values": {"plasma_frequency_eV": 4.9, "rms_fermi_velocity_1e5_m_per_s": 4.82, "resistivity_times_mean_free_path_1e-16_ohm_m2": 10.4, "lowest_plasma_frequency_eV": 4.2, "highest_plasma_frequency_eV": 5.39, "resistivity_times_mean_free_path_along_best_axis_1e-16_ohm_m2": 9.59, "resistivity_times_mean_free_path_along_worst_axis_1e-16_ohm_m2": 11.6}, "ground_state": {"method": "r²SCAN", "program": "dft", "energy_above_hull_meV_per_atom": 46, "magnetic_order": "none"}, "notes_on_the_results": {"notes": ["The plasma frequency is 5.39 eV along b, 5.03 along c and 4.20 along a, with a root mean square of 4.90. On their own k-mesh, these sums have 0.46 states per eV and atom at the Fermi level.", "The resistivity times λ is 9.59 × 10⁻¹⁶ Ω m² along b, 10.2 along c and 11.6 along a, with a harmonic mean of 10.4.", "The remaining notes are on the crystal's structure and ground state.", "The crystal lies 46 meV per atom above another structure of this formula, one from our own calculations in space group P6_3/mmc."]}, "run_times": {"this_property": ["r²SCAN single point with band energies (10 atoms, 384 k-points, bands at 121 k-points): 25 s on 4 vCPUs (AMD EPYC).", "r²SCAN single point with band energies, 2 runs (10 atoms, 384 k-points): 17 s (bands at 320 k-points) and 31 s (bands at 350 k-points) on 16 vCPUs.", "BoltzTraP2, band interpolation and Boltzmann transport, 2 runs (10 atoms, 8 bands): 5 s (121 irreducible k-points) and 6 s (350 irreducible k-points) on 4 vCPUs (Intel Xeon).", "Together these used 15 vCPU-minutes."]}}